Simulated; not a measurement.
{"formula": "SmBS3", "space_group": "Pna2_1", "property": "second-order optical susceptibility", "method": {"name": "r²SCAN perturbation theory to third order, for the electrons at low frequency with the ions held", "program": "Our DFT code, with our own scripts for the figures over directions", "known_error": "In our tests on 17 crystals with gaps over 1.5 eV in r²SCAN, a main entry was typically 15% from the one measured with infrared light and at worst 3 times it, in NaNO₂, and small entries were far rougher."}, "notes": ["The response has local fields but no excitons, and keeps r²SCAN's own gap, which is about 2.8 eV on its k-mesh, though a mesh can miss the band edges.", "d is half of χ⁽²⁾, in Voigt's notation with x, y and z along a, b and c. Symmetry, and Kleinman's at low frequency, gives the entries that aren't listed, and all change sign in the inverted crystal.", "A powder's d is Kurtz and Perry's root mean square over orientations, which ignores phase matching. The largest d is a size, without its sign.", "The tests that give the known error had no compound of Sm.", "The remaining notes are on the crystal's structure and ground state.", "Sm is calculated as trivalent, with its 4f electrons held in the core, so their moment and levels are left out. Its PAW file is pslibrary's, regenerated with an added f projector that was set by agreement with VASP.", "Sm's empty 4f level may really lie below the conduction band, and narrow the gap.", "The gap in r²SCAN is usually too narrow, unless a real 4f level lies inside it."], "values": {"powder_d_pm_per_V": 13.6, "largest_d_with_pump_and_harmonic_polarised_alike_pm_per_V": 20.4, "light_polarised_for_that_d": "at θ = 59° from z and φ = 90° from x", "d_pm_per_V": {"d32": 20.0, "d33": -17.5, "d31": -4.06}, "refractive_indices_for_light_polarised": {"along a": 2.431, "along b": 2.527, "along c": 2.523}, "miller_ratio_pm_per_V": 0.096}, "structure": {"cell": {"a": 7.389, "b": 6.078, "c": 8.854}, "sites": [["Sm", "4a", 0.1177, 0.0619, 0], ["B", "4a", 0.1435, 0.5998, 0.1697], ["S", "4a", 0.0043, 0.3867, 0.5082], ["S", "4a", 0.1741, 0.8318, 0.2976], ["S", "4a", 0.2061, 0.8655, 0.6988]], "relaxed_in": "r²SCAN", "starting_structure": "a measured one from the Crystallography Open Database"}, "ground_state": {"method": "r²SCAN", "program": "our DFT code", "energy_above_hull_meV_per_atom": 0, "magnetic_order_without_4f_moments": "none"}, "notes_on_the_results": {"notes": ["Miller's ratio is the powder's d over the cube of the mean linear susceptibility. The run bounds its own numerical error at 0.39 pm/V in an entry of d."]}, "run_times": {"this_property": ["Our DFT code, r²SCAN DFPT Raman tensors and χ⁽²⁾ with their ground state (20 atoms, 36 k-points, 144-point k-mesh for the field's response in a reduced basis): 12 min on 16 vCPUs (AMD EPYC)."]}}